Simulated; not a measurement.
{"formula": "Rb3AuO", "space_group": "P6_3/mmc", "property": "effective masses", "method": {"name": "r²SCAN+rVV10 without spin–orbit coupling or phonons, as the bare bands' conductivity masses, averaged over each edge's carriers at 300 K", "program": "The DFT code and BoltzTraP2 26.3.1", "known_error": "We have no test on bands as narrow as its holes', whose masses depend strongly on the functional, and whose real carriers often hop as small polarons, while in our tests the electrons' masses of 12 semiconductors were 8% off HSE06's."}, "notes": ["A carrier's mass is the harmonic mean over directions.", "The distance to the next band is the least at one k-point, among the states within 0.1 eV of the edge.", "Spin–orbit coupling on its heavy atoms can change the masses markedly.", "Coordinates of k are in the reciprocal axes of the conventional cell.", "The remaining notes are on the crystal's structure and ground state.", "In our tests on compounds of Rh, Ir, Pd, Pt or Au with oxygen or a halogen, the gap in r²SCAN+rVV10 was typically 30 to 50% narrower than HSE06's, which may itself be too wide."], "caution": "The crystal's structure or ground state is in some doubt; see the notes after the results.", "values": {"electron_mass_mₑ": 0.64, "electron_masses_by_direction_mₑ": {"in the ab plane": 0.58, "along c": 0.83}, "electron_density_of_states_mass_mₑ": 2.1, "effective_density_of_conduction_states_at_300_K_per_cm3": 7.7e+19, "conduction_bottom_at": "near k = (0.5, 0, 0.33)", "distance_to_the_next_conduction_band_eV": 0.12, "hole_mass_mₑ": 6.5, "hole_masses_by_direction_mₑ": {"in the ab plane": 39, "along c": 2.4}, "hole_density_of_states_mass_mₑ": 10, "effective_density_of_valence_states_at_300_K_per_cm3": 7.9e+20, "valence_top_at": "K", "distance_to_the_next_valence_band_eV": 0.26}, "structure": {"cell": {"a": 7.314, "c": 6.806}, "sites": [["Rb", "6h", 0.8399, 0.6798, 0.25], ["Au", "2c", "1/3", "2/3", 0.25], ["O", "2a", 0, 0, 0]], "relaxed_in": "r²SCAN+rVV10", "starting_structure": "a calculated one from the Alexandria database"}, "ground_state": {"method": "r²SCAN+rVV10", "program": "dft", "energy_above_hull_meV_per_atom": 19, "magnetic_order": "none"}, "notes_on_the_results": {"notes": ["The remaining notes are on the crystal's structure and ground state.", "Another structure of this formula, one built by analogy with a form of Rb₃OCl, in space group Pnma, lies 11 meV per atom below the crystal."]}, "run_times": {"this_property": ["r²SCAN+rVV10 single point with band energies, 2 runs (10 atoms, 4×4×4 k-mesh): 15 s (bands at 1 k-point) and 18 s (bands at 28 k-points) on 4 vCPUs (Intel Xeon).", "r²SCAN+rVV10 single point with band energies, 5 runs (10 atoms, 4×4×4 k-mesh): from 10 s (bands at 139 k-points) to 24 s (bands at 320 k-points) on 16 vCPUs (Intel Xeon), summing to 72 s.", "BoltzTraP2, band interpolation and Boltzmann transport (10 atoms, 8 bands, 472 irreducible k-points): 14 s on 4 vCPUs (AMD EPYC).", "Together these used 22 vCPU-minutes."]}}